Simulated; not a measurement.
{"formula": "CrGe2F6", "space_group": "C2/c", "property": "lattice thermal conductivity", "of": {"temperature_K": 300}, "method": {"name": "harmonic phonons by finite displacements in r²SCAN+U+rVV10", "program": "Our DFT code for the forces and phonopy 4.13 for the interpolation, with our own scripts for the force constants and sums", "known_error": "In our tests of r²SCAN, 11 of 136 crystals with a measured structure had an imaginary mode, and in 7 crystals whose lowest mode was at 20i to 73i cm⁻¹, VASP's lay within 9 cm⁻¹ of it."}, "notes": ["The remaining notes are on the crystal's structure and ground state.", "In our tests on five chlorides and bromides, the gap in r²SCAN with a U was up to 1.5 eV too narrow. We have tested no fluoride, whose gap may be several eV too narrow.", "r²SCAN+U+rVV10 can choose the wrong magnetic order, or give one to a crystal that really has none."], "caution": "Some of these results are doubtful; see the notes after them.", "values": {"conductivity_W_per_m_K": null}, "structure": {"cell": {"a": 9.329, "b": 10.723, "c": 5.35, "beta": 108.26}, "sites": [["Cr", "4e", 0, 0.0852, 0.25], ["Ge", "8f", 0.1483, 0.3738, 0.1315], ["F", "8f", 0.1173, 0.3457, 0.4515], ["F", "8f", 0.1267, 0.0712, 0.6209], ["F", "8f", 0.1467, 0.1998, 0.1011]], "relaxed_in": "r²SCAN+U+rVV10 (U = 1 eV on Cr)", "starting_structure": "a calculated one from the Alexandria database"}, "ground_state": {"method": "r²SCAN+U+rVV10", "program": "our DFT code", "energy_above_hull_meV_per_atom": 176, "magnetic_order": "antiferromagnetic"}, "notes_on_the_results": {"notes": ["No conductivity was calculated, since the Boltzmann equation needs every phonon to be real.", "There are imaginary modes at 6 of the 6 wavevectors that were calculated. The lowest calculated mode is 158i cm⁻¹ at Γ. It has 91% of its kinetic energy on F. F moves furthest. So the crystal would distort at 0 K, unless zero-point motion prevents it. Heat can make such a structure stable, which harmonic phonons can't show.", "The remaining notes are on the crystal's structure and ground state.", "The crystal's relaxation moved far from the starting structure.", "Another structure of this formula, one from Alexandria in space group P-1, lies 45 meV per atom below the crystal."]}, "run_times": {"this_property": ["Our DFT code, r²SCAN+U+rVV10 single point, 125 runs (spin-polarised): from 29 s (18 atoms, 96 k-points) to 2.5 min (36 atoms, 48 k-points) on 16 vCPUs, summing to 2.8 h.", "Our DFT code, PBEsol+U single point, 4 runs (18 atoms, spin-polarised): from 13 s to 35 s (both of those: 45 k-points) on 4 vCPUs, summing to 92 s.", "Our DFT code, PBEsol+U search for the lowest filling of the orbitals, 2 runs (18 atoms, 12 k-points, spin-polarised, light settings): 15 to 19 s each on 4 vCPUs (Intel Xeon).", "Our DFT code, PBEsol+U relaxation, 3 runs (18 atoms, spin-polarised): from 37 s (36 k-points, 8 steps) to 48 s (168 k-points, 2 steps) on 16 vCPUs (Intel Xeon), summing to 2.2 min.", "Our DFT code, PBEsol+U single point with band energies, 3 runs (18 atoms, 168 k-points, spin-polarised): from 32 s (bands at 26 k-points) to 70 s (bands at 93 k-points) on 16 vCPUs (Intel Xeon), summing to 2.3 min.", "Our DFT code, PBEsol+U DFPT permittivity and Born charges with their ground state (18 atoms, 75 k-points, further k-points of its own for the field's response, spin-polarised): 46 s on 16 vCPUs (Intel Xeon).", "phonopy, phonon spectrum and thermal properties from given force constants (18 atoms): 6 s on 4 vCPUs (AMD EPYC).", "phonopy, phonon density of states from given force constants (18 atoms): 2 s on 4 vCPUs (AMD EPYC).", "Together these used 47 vCPU-hours."]}}